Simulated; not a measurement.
{"formula": "Mg6GaSn", "space_group": "P4/mmm", "property": "Bader charges", "method": {"name": "r²SCAN, with Bader's analysis of the density", "program": "our DFT code", "known_error": "In our tests on over 100 crystals, our DFT code's and VASP's mean charges of an element differed by 0.01 e in the median, and by about 0.3 e at most, in perchlorates, where our DFT code's match a calculation with all the electrons."}, "notes": ["Sites are numbered by element in the order of the structure's list, and are given only where an element's atoms differ by 0.05 e or more.", "A Bader charge is not an oxidation state: in a salt it's usually smaller, and in an alloy it also counts how the atoms share the space.", "Our own script averages the atoms' charges, and gives any maximum of the density on a bond between two like atoms of a non-metal or metalloid to those atoms.", "Electrons between the atoms, as in an electride, count as an atom's unless the density has a maximum there.", "The values leave out spin–orbit coupling."], "values": {"mean_charges_e": {"Mg": 1.2, "Ga": -3.8, "Sn": -3.37}, "charges_of_unlike_sites_e": {"Mg1": 1.09, "Mg2": 1.27, "Mg3": 1.2}, "mean_basin_volumes_Å3": {"Mg": 10.1, "Ga": 53.8, "Sn": 55.3}}, "structure": {"cell": {"a": 4.39, "c": 8.792}, "sites": [["Mg", "1a", 0, 0, 0], ["Mg", "1b", 0, 0, 0.5], ["Mg", "4i", 0, 0.5, 0.2399], ["Ga", "1c", 0.5, 0.5, 0], ["Sn", "1d", 0.5, 0.5, 0.5]], "relaxed_in": "r²SCAN", "starting_structure": "a calculated one from the Alexandria database"}, "ground_state": {"method": "r²SCAN", "program": "our DFT code", "energy_above_hull_meV_per_atom": 48, "magnetic_order": "none"}, "run_times": {"this_property": ["Our DFT code, r²SCAN single point with Bader charges (8 atoms, 512 k-points): 20 s on 4 vCPUs (AMD EPYC)."]}}